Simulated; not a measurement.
{"formula": "TaAsPCl13", "space_group": "Cmc2_1", "property": "refractive index and optical absorption", "method": {"name": "r²SCAN+rVV10 by independent particles, moved to HSE06's gap, without excitons, local fields, phonons or spin–orbit coupling", "program": "dft", "known_error": "In our tests on three crystals of molecules or rare-gas atoms the refractive index was 6 to 9% too high, partly because their relaxed cells are denser than the measured ones."}, "notes": ["The onsets rest on HSE06's gap, which is too narrow in such crystals, and leave out excitons, which lower a real edge and so take back much of that error, or reverse it. In our two tests, that gap lay 0.3 and 0.4 eV above the measured edge of absorption.", "Coordinates of k are in the reciprocal axes of the conventional cell.", "The remaining notes are on the crystal's structure and ground state.", "In a crystal of molecules, the gap in r²SCAN+rVV10 was typically 35 to 45% narrower than by G₀W₀ in our tests."], "caution": "Some of these results are doubtful; see the notes after them.", "values": {"refractive_index_at_long_wavelengths": 1.88, "electronic_permittivity": 3.54, "refractive_index_at_589_nm": 1.94, "birefringence_at_long_wavelengths": 0.008, "birefringence_at_589_nm": 0.007, "abbe_number": 20, "onset_of_direct_absorption_at_1_per_μm_eV": 4.0, "onset_above_band_gap_eV": 0.04, "onset_of_direct_absorption_at_10_per_μm_eV": 4.17, "direct_absorption_at_589_nm_per_μm": 0, "efficiency_of_an_ideal_solar_cell_0.5_μm_thick_by_direct_absorption_percent": 0.0}, "structure": {"cell": {"a": 9.91, "b": 15.746, "c": 11.375}, "sites": [["Ta", "4a", 0, 0.2114, 0], ["As", "4a", 0, 0.4561, 0.1477], ["P", "4a", 0, 0.1339, 0.4651], ["Cl", "4a", 0, 0.0913, 0.124], ["Cl", "4a", 0, 0.1326, 0.6361], ["Cl", "4a", 0, 0.2513, 0.4116], ["Cl", "4a", 0, 0.3327, 0.8801], ["Cl", "4a", 0, 0.4446, 0.3413], ["Cl", "8b", 0.1606, 0.0766, 0.4061], ["Cl", "8b", 0.1678, 0.454, 0.6328], ["Cl", "8b", 0.1687, 0.1493, 0.8841], ["Cl", "8b", 0.1689, 0.2739, 0.1209]], "relaxed_in": "r²SCAN+rVV10", "starting_structure": "a measured one from the Crystallography Open Database"}, "ground_state": {"method": "r²SCAN+rVV10", "program": "dft", "energy_above_hull_meV_per_atom": 6, "magnetic_order": "none"}, "notes_on_the_results": {"notes": ["Every transition is moved up by 0.76 eV, which makes the least direct gap 3.96 eV, as in HSE06. That is also its band gap, to within 0.02 eV.", "The transition across r²SCAN+rVV10's least direct gap, at a point near k = (0.2, 1, 0), is weak: its Kane energy 2|p|²/m is 0.05 eV, as a mean over polarisations (0.01 along a, 0.00 along b and 0.14 along c). The first transition at that point whose mean Kane energy is 1 eV or more lies 0.75 eV higher.", "Some polarisation reaches 1 per μm at 3.99 eV, and at 4.08 eV all of them do, a spread of 0.09 eV. By axis, it is first reached at 4.08 eV along a, 3.99 eV along b and 3.99 eV along c.", "Up to 11 eV, the mean ε₂, smoothed by 0.1 eV, has peaks of 5.8 at 4.9 eV, 2.9 at 6.0 eV, 4.2 at 7.9 eV and 4.7 at 9.2 eV.", "Spin–orbit coupling, which is left out, narrows the least direct gap by 0.08 eV, and may move the onsets by as much.", "The remaining notes are on the crystal's structure and ground state.", "Its volume ends 6% smaller than in the measured structure from which it began. The calculation leaves out thermal and zero-point expansion."]}, "run_times": {"this_property": ["HSE06 single point with band energies (32 atoms, 8 k-points, bands at 4 k-points): 24 s on 32 vCPUs (AMD EPYC).", "r²SCAN+rVV10 single point with independent-particle optics (32 atoms, 3×3×3 k-mesh, 291 bands, k·p interpolation between the k-points): 46 s on 16 vCPUs (AMD EPYC).", "r²SCAN+rVV10 single point with independent-particle optics (32 atoms, 3×3×3 k-mesh, 1 k-point for the optics, 77 empty bands): 35 s on 16 vCPUs (AMD EPYC).", "Together these used 34 vCPU-minutes."]}}